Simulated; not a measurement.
{"formula": "La2ZnAl", "space_group": "P4/mmm", "property": "Bader charges", "method": {"name": "r²SCAN, with Bader's analysis of the density", "program": "our DFT code", "known_error": "In our tests on over 100 crystals, our DFT code's and VASP's mean charges of an element differed by 0.01 e in the median, and by about 0.3 e at most, in perchlorates, where our DFT code's match a calculation with all the electrons."}, "notes": ["A Bader charge is not an oxidation state: in a salt it's usually smaller, and in an alloy it also counts how the atoms share the space.", "Our own script averages the atoms' charges, and gives any maximum of the density on a bond between two like atoms of a non-metal or metalloid to those atoms.", "Electrons between the atoms, as in an electride, count as an atom's unless the density has a maximum there."], "structure": {"cell": {"a": 3.742, "c": 7.75}, "sites": [["La", "2g", 0, 0, 0.2466], ["Zn", "1c", 0.5, 0.5, 0], ["Al", "1d", 0.5, 0.5, 0.5]], "relaxed_in": "r²SCAN", "starting_structure": "a calculated one from the Materials Project"}, "values": {"mean_charges_e": {"La": 1.11, "Zn": -1.05, "Al": -1.17}, "mean_basin_volumes_Å3": {"La": 25.6, "Zn": 27.0, "Al": 30.3}}, "ground_state": {"method": "r²SCAN", "program": "our DFT code", "energy_above_hull_meV_per_atom": 43, "magnetic_order": "none"}, "run_times": {"this_property": ["Our DFT code, r²SCAN single point with Bader charges (4 atoms, 1,960 k-points): 21 s on 4 vCPUs (AMD EPYC)."]}}